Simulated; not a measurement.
{"formula": "Tl3Cu3Ta2S8", "space_group": "C2", "property": "band gap under pressure", "method": {"name": "r²SCAN+rVV10, from cells of slightly less and more volume with the shape and atoms relaxed, at 0 K", "program": "dft", "known_error": "In our tests of r²SCAN on nine mostly stiff crystals without moments, the gap's dE/d ln V was on average 1.0 eV from the measured one and its dE/dP 7 meV per GPa, though a soft crystal's error per GPa can be many times that."}, "notes": ["The slopes leave out spin–orbit coupling, which can change them.", "The remaining notes are on the crystal's structure and ground state.", "r²SCAN+rVV10 puts Cu's and Ag's filled d levels too high, so such a compound's gap is typically 0.6 to 1.1 eV too narrow, and can close.", "With spin–orbit coupling a gap in r²SCAN+rVV10 is usually too narrow, so it needn't be nearer the real one than the gap without."], "values": {"gap_slope_with_pressure_meV_per_GPa": -75.8, "gap_slope_with_log_volume_eV": 1.79, "least_direct_gap_slope_with_log_volume_eV": 1.78, "hydrostatic_bulk_modulus_GPa": 23.6}, "structure": {"cell": {"a": 19.234, "b": 5.514, "c": 7.237, "beta": 96.31}, "sites": [["Tl", "2a", 0, 0, 0], ["Tl", "4c", 0.1785, 0.5091, 0.2071], ["Cu", "2b", 0, 0.747, 0.5], ["Cu", "4c", 0.1263, 0.2452, 0.6808], ["Ta", "4c", 0.1317, 0.7449, 0.6911], ["S", "4c", 0.0383, 0.5094, 0.7564], ["S", "4c", 0.0945, 0.9798, 0.436], ["S", "4c", 0.1663, 1.0016, 0.9319], ["S", "4c", 0.2191, 0.4918, 0.6293]], "relaxed_in": "r²SCAN+rVV10", "starting_structure": "a calculated one from the Materials Project"}, "ground_state": {"method": "r²SCAN+rVV10", "program": "dft", "energy_above_hull_meV_per_atom": 0, "band_gap_eV": 1.95, "band_gap_with_spin_orbit_eV": 1.73, "magnetic_order": "none"}, "notes_on_the_results": {"notes": ["With 2% less and more volume (steps of 0.02 in ln V), and the shape and atoms relaxed, the pressure changes by +0.51 and −0.43 GPa, which is a bulk modulus of 23.6 GPa. Each 1% of volume changes a by 0.49%, b by 0.11% and c by 0.41%, and the angles too.", "The r²SCAN+rVV10 gap changes by −38 meV when squeezed and by +34 meV when stretched, so dE/d ln V is 1.79 eV and dE/dP is −75.8 meV per GPa.", "The least direct gap changes by −38 meV when squeezed and by +33 meV when stretched, so its dE/d ln V is 1.78 eV and its dE/dP is −75.4 meV per GPa."]}, "run_times": {"this_property": ["r²SCAN+rVV10 relaxation in a fixed cell, 9 runs (16 atoms, 135 k-points): from 17 s (1 step) to 50 s (5 steps) on 16 vCPUs (AMD EPYC), summing to 5.0 min.", "r²SCAN+rVV10 single point with band energies, 3 runs (16 atoms): from 10 s (24 k-points, bands at 20 k-points) to 15 s (30 k-points, bands at 35 k-points) on 16 vCPUs (AMD EPYC), summing to 37 s.", "Together these used 90 vCPU-minutes."]}}